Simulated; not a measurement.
{"formula": "K2In3", "space_group": "I4/mmm", "property": "refractive index and optical absorption", "method": {"name": "r²SCAN by independent particles, moved to HSE06's gap, without excitons, local fields, phonons or spin–orbit coupling", "program": "dft", "known_error": "In our tests on 54 crystals with direct gaps over 1.2 eV, it missed the refractive index measured below the gap by 3% on average, while Abbe numbers were about a quarter too high, and absorption near the edge was often only half the measured."}, "notes": ["Coordinates of k are in the reciprocal axes of the conventional cell."], "caution": "The crystal's structure or ground state is in some doubt; see the notes after the results.", "values": {"refractive_index_at_long_wavelengths": 4.36, "electronic_permittivity": 19.0, "refractive_index_at_589_nm": 3.95, "refractive_index_at_589_nm_by_polarisation": {"across c": 4.09, "along c": 3.75}, "birefringence_at_long_wavelengths": 0.554, "birefringence_at_589_nm": 0.336, "abbe_number": null, "onset_of_direct_absorption_at_1_per_μm_eV": 0.81, "onset_above_band_gap_eV": 0.33, "onset_of_direct_absorption_at_10_per_μm_eV": 1.05, "direct_absorption_at_589_nm_per_μm": 83, "efficiency_of_an_ideal_solar_cell_0.5_μm_thick_by_direct_absorption_percent": 10.9}, "structure": {"cell": {"a": 6.847, "c": 15.277}, "sites": [["K", "4d", 0, 0.5, 0.25], ["K", "4e", 0, 0, 0.3913], ["In", "4e", 0, 0, 0.1532], ["In", "8i", 0.2964, 0, 0]], "relaxed_in": "r²SCAN", "starting_structure": "a calculated one from the Alexandria database"}, "ground_state": {"method": "r²SCAN", "program": "dft", "energy_above_hull_meV_per_atom": 1, "magnetic_order": "none"}, "notes_on_the_results": {"notes": ["Every transition is moved up by 0.20 eV, which makes the least direct gap 0.71 eV, as in HSE06. The band gap in HSE06 is 0.48 eV, and without phonons nothing is absorbed between the two.", "The transition across r²SCAN's least direct gap, at the zone-boundary point k = (0.5, 0.5, 0.5), is forbidden or nearly so: its Kane energy 2|p|²/m is under 0.01 eV. The first transition at that point whose mean Kane energy is 1 eV or more lies 0.21 eV higher.", "The polarisations' onsets lie close together: their spread, from where one reaches 1 per μm to where all do, is 0.05 eV.", "Up to 8 eV, the mean ε₂, smoothed by 0.1 eV, has a peak of 34 at 1.8 eV.", "Light of 589 nm lies above the direct gap, so the index there is the real part of a complex one, which we haven't tested and which can change fast with the wavelength. The mean index doesn't rise from 656 nm to 486, where it is 4.62 and 2.41, so it has no Abbe number.", "Sunlight (AM1.5G) offers 66.8 mA/cm² above the band gap of 0.48 eV, of which a film 500 nm thick on a mirror, with no reflection at its front, absorbs 54.5 by direct transitions. With only the radiative loss of a perfect absorber with that gap, a film's efficiency would be 10.9%.", "The onsets share the error of HSE06's gap. In our tests on 27 semiconductors to which it gave under 1 eV, HSE06 missed the measured gap by 0.2 eV on average.", "The remaining notes are on the crystal's structure and ground state.", "In r²SCAN, a gap as narrow as this crystal's is often half the real one, or less."]}, "run_times": {"this_property": ["HSE06 single point with band energies (10 atoms, 75 k-points, bands at 7 k-points): 31 s on 16 vCPUs (AMD EPYC).", "r²SCAN single point with independent-particle optics (10 atoms, 5×5×5 k-mesh, 119 bands, k·p interpolation between the k-points): 59 s on 4 vCPUs (AMD EPYC).", "r²SCAN single point with independent-particle optics (10 atoms, 5×5×5 k-mesh, 1 k-point for the optics, 18 empty bands): 17 s on 4 vCPUs (AMD EPYC).", "Together these used 13 vCPU-minutes."]}}